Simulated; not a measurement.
{"series": "W adatoms at steps of Au", "what_changes": "the step", "about": "These values are gathered from the members' own records, and the series may have further members that aren't given here. A pair of members is compared in the methods that have both. The methods disagree on it if two put it in opposite orders, each by more than any stated margin, and it's otherwise too close to tell if one is within that margin. Signs are counted likewise. A percentage is null where the mean size is within the margin. Agreement between methods doesn't show that they're right.", "quantities": [{"quantity": "adsorption energy at the step's foot, in eV", "methods_and_checks": ["Plane-wave PAW in the DFT code. Sites and paths were searched on a learned potential that was corrected to each member's first method, and were converged in every semilocal one, while any hybrid's values are single points. The steps lie only four to six rows apart, and wider terraces weren't tried. That, the slab's thinness and its k-mesh can each move a small value by a large part of itself. An adsorption energy is from the clean slab and the free atom, and is negative where the atom binds. Against 26 measured adsorption energies of metal atoms, nearly all on metals, r²SCAN+rVV10's median error is 26% (0.53 eV; always guessing the measured median gives 15%), and it binds too strongly in 21. That misses our mark of 10%."], "members": [{"member": "a close-packed step of Au(100)", "note": "Its own record lists a doubt, and the adatom is only metastable on the surface.", "r²SCAN+rVV10": -4.357, "PBEsol": -5.066}, {"member": "an A step (with a square microfacet) of Au(111)", "note": "Its own record lists a doubt, and the adatom is only metastable on the surface.", "r²SCAN+rVV10": -4.396, "PBEsol": -5.111, "RPBE": -3.802}], "agreement": {"margin": 0.02, "all methods": {"on_each_member's_sign": {"agree": 2, "disagree": 0}, "on_each_pair's_order": {"agree": 1, "disagree": 0}}, "PBEsol against r²SCAN+rVV10": {"on_each_member's_sign": {"agree": 2, "disagree": 0}, "on_each_pair's_order": {"agree": 1, "disagree": 0}, "mean_difference": -0.712, "mean_absolute_difference_as_percent_of_the_mean_size": 16.3, "mean_absolute_difference_in_changes_between_members_as_percent_of_their_mean_size": 15.4}}}]}